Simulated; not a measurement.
{"formula": "CaMg(TeO3)2", "space_group": "C2/c", "property": "phonon spectrum", "method": {"name": "harmonic phonons by finite displacements in r²SCAN", "program": "The DFT code for the forces and phonopy 4.13 for the interpolation, with our own scripts for the force constants and sums", "known_error": "In our tests of r²SCAN on insulators without moments, the highest optical frequency at Γ, without any longitudinal shift, was typically 1.3% from the measured one (91 crystals) and the entropy at 298 K 1.2% (62), with nine in ten within about 6 and 4%, but one soft polar mode was 30% too low."}, "notes": ["The force constants are from frozen waves at 6 distinct wavevectors, on a superlattice that is at least 14 Å across.", "The LO–TO splitting is from Born charges and ε∞ found by perturbation theory with r²SCAN.", "The optical frequencies at Γ are without the shift of the longitudinal modes.", "The sums over the modes are given whether or not the crystal survives to each temperature, and leave out anharmonicity and thermal expansion.", "An instability between the calculated wavevectors could be missed, as could a weak one to a uniform strain.", "The Debye temperature is that of a Debye spectrum with the same mean frequency, and can lie far from the usual one, which rests on the sound waves.", "The dispersion's lines are in the reciprocal axes of the conventional cell, and run from Γ up to the wave that doubles the primitive cell. A point with * is interpolated, which is least sure for the lowest branches, and can make a real mode imaginary. At ζ = 0 the longitudinal modes have their shift for that direction.", "Wavevectors q are in the reciprocal axes of the conventional cell.", "The values leave out spin–orbit coupling.", "The remaining notes are on the crystal's structure and ground state.", "The gap in r²SCAN is typically 20 to 30% too narrow, by our tests."], "structure": {"cell": {"a": 10.195, "b": 10.323, "c": 7.005, "beta": 116.17}, "sites": [["Ca", "4e", 0, 0.0597, 0.25], ["Mg", "4e", 0, 0.7418, 0.25], ["Te", "8f", 0.1951, 0.3622, 0.2709], ["O", "8f", 0.099, 0.1207, 0.6469], ["O", "8f", 0.1288, 0.367, 0.9789], ["O", "8f", 0.1912, 0.1829, 0.301]], "relaxed_in": "r²SCAN", "starting_structure": "a calculated one from the Alexandria database"}, "values": {"has_imaginary_modes": false, "highest_frequency_cm-1": 863, "optical_frequencies_at_gamma_cm-1": [37, 64, 69, 78, 86, 91, 94, 99, 107, 118, 130, 134, 135, 139, 149, 152, 166, 168, 180, 192, 193, 197, 249, 276, 286, 293, 296, 302, 313, 322, 328, 332, 349, 360, 360, 365, 383, 409, 409, 411, 416, 458, 459, 464, 481, 601, 625, 655, 655, 718, 728, 732, 736, 804, 806, 812, 831], "highest_longitudinal_frequency_at_gamma_cm-1": 863, "frequencies_at_zone_boundary_cm-1": {"q = (1, 0, 0)": [20, 42, 59, 62, 69, 70, 73, 84, 90, 95, 105, 117, 119, 129, 140, 140, 152, 167, 174, 177, 180, 196, 206, 206, 237, 256, 258, 266, 266, 271, 286, 293, 313, 320, 340, 354, 366, 368, 384, 387, 410, 413, 415, 446, 459, 459, 471, 480, 609, 627, 650, 696, 711, 715, 733, 775, 804, 808, 824, 833], "q = (1/2, 1/2, 0)": [30, 42, 45, 54, 60, 76, 76, 86, 87, 93, 107, 108, 113, 128, 134, 147, 150, 150, 169, 170, 174, 184, 202, 205, 223, 239, 253, 285, 286, 288, 295, 307, 319, 327, 337, 349, 358, 361, 380, 389, 404, 407, 421, 428, 465, 466, 471, 474, 630, 636, 648, 677, 717, 720, 740, 764, 807, 811, 817, 833], "q = (0, 0, 1/2)": [31, 31, 49, 49, 62, 62, 71, 71, 90, 90, 106, 106, 123, 123, 140, 140, 152, 152, 166, 166, 170, 170, 177, 177, 231, 231, 285, 285, 304, 304, 315, 315, 333, 333, 337, 337, 356, 356, 375, 375, 409, 409, 425, 425, 459, 459, 476, 476, 615, 615, 657, 657, 726, 726, 733, 733, 808, 808, 846, 846], "q = (1/2, 1/2, 1/2)": [37, 42, 48, 66, 69, 70, 75, 85, 87, 88, 98, 116, 122, 138, 139, 142, 148, 151, 161, 161, 171, 177, 199, 215, 216, 237, 260, 276, 283, 298, 303, 322, 333, 341, 344, 344, 349, 363, 371, 372, 407, 412, 415, 427, 460, 462, 474, 482, 617, 626, 658, 670, 722, 728, 733, 738, 811, 821, 827, 835], "q = (1, 0, 1/2)": [41, 41, 56, 56, 66, 66, 83, 83, 102, 102, 104, 104, 127, 127, 149, 149, 155, 155, 166, 166, 186, 186, 206, 206, 229, 229, 259, 259, 284, 284, 310, 310, 333, 333, 343, 343, 352, 352, 381, 381, 410, 410, 423, 423, 462, 462, 474, 474, 618, 618, 675, 675, 721, 721, 743, 743, 814, 814, 827, 827]}, "dispersion_cm-1": {"(ζ, 0, 0)": {"ζ = 0": [0, 0, 0, 37, 64, 69, 78, 86, 91, 94, 100, 107, 118, 131, 134, 135, 145, 149, 153, 168, 178, 180, 192, 193, 197, 249, 276, 288, 296, 300, 302, 313, 328, 332, 337, 349, 360, 360, 365, 383, 409, 411, 416, 424, 458, 462, 464, 481, 625, 655, 655, 683, 718, 732, 736, 738, 806, 812, 820, 831], "ζ = 1/2*": [34, 40, 49, 57, 68, 68, 72, 83, 90, 93, 107, 108, 114, 134, 141, 142, 151, 160, 168, 172, 177, 178, 190, 202, 216, 237, 270, 284, 285, 288, 295, 301, 315, 326, 345, 346, 361, 368, 383, 385, 406, 411, 415, 434, 454, 466, 473, 473, 629, 643, 646, 688, 716, 722, 731, 761, 808, 808, 826, 828], "ζ = 1": [20, 42, 59, 62, 69, 70, 73, 84, 90, 95, 105, 117, 119, 129, 140, 140, 152, 167, 174, 177, 180, 196, 206, 206, 237, 256, 258, 266, 266, 271, 286, 293, 313, 320, 340, 354, 366, 368, 384, 387, 410, 413, 415, 446, 459, 459, 471, 480, 609, 627, 650, 696, 711, 715, 733, 775, 804, 808, 824, 833]}, "(0, ζ, 0)": {"ζ = 0": [0, 0, 0, 37, 64, 69, 78, 86, 91, 94, 99, 108, 118, 130, 135, 139, 139, 149, 153, 166, 168, 180, 193, 196, 197, 249, 276, 286, 293, 302, 303, 313, 322, 328, 346, 349, 360, 360, 365, 383, 409, 409, 411, 419, 459, 464, 481, 492, 601, 625, 655, 666, 718, 728, 736, 782, 804, 806, 812, 838], "ζ = 1/2*": [19, 32, 48, 48, 70, 72, 74, 84, 92, 94, 105, 110, 124, 131, 136, 138, 138, 158, 161, 167, 174, 191, 195, 205, 213, 248, 271, 275, 286, 293, 294, 298, 321, 323, 337, 352, 361, 367, 373, 388, 410, 413, 413, 431, 460, 462, 480, 483, 605, 625, 651, 683, 715, 721, 733, 780, 804, 807, 817, 836], "ζ = 1": [20, 42, 59, 62, 69, 70, 73, 84, 90, 95, 105, 117, 119, 129, 140, 140, 152, 167, 174, 177, 180, 196, 206, 206, 237, 256, 258, 266, 266, 271, 286, 293, 313, 320, 340, 354, 366, 368, 384, 387, 410, 413, 415, 446, 459, 459, 471, 480, 609, 627, 650, 696, 711, 715, 733, 775, 804, 808, 824, 833]}, "(0, 0, ζ)": {"ζ = 0": [0, 0, 0, 39, 64, 69, 78, 86, 91, 94, 99, 107, 118, 131, 134, 135, 149, 153, 165, 168, 180, 187, 192, 193, 197, 249, 276, 286, 296, 302, 313, 322, 328, 332, 336, 349, 360, 360, 383, 388, 409, 409, 411, 416, 458, 461, 464, 481, 605, 625, 655, 655, 718, 732, 736, 753, 806, 812, 831, 863], "ζ = 1/4*": [23, 30, 35, 50, 58, 72, 74, 83, 84, 95, 99, 101, 108, 131, 139, 146, 148, 158, 163, 165, 168, 179, 179, 189, 220, 241, 278, 291, 299, 305, 313, 317, 326, 334, 336, 345, 353, 361, 380, 383, 407, 409, 419, 422, 458, 460, 468, 480, 608, 623, 655, 657, 721, 727, 732, 749, 806, 811, 837, 856], "ζ = 1/2": [31, 31, 49, 49, 62, 62, 71, 71, 90, 90, 106, 106, 123, 123, 140, 140, 152, 152, 166, 166, 170, 170, 177, 177, 231, 231, 285, 285, 304, 304, 315, 315, 333, 333, 337, 337, 356, 356, 375, 375, 409, 409, 425, 425, 459, 459, 476, 476, 615, 615, 657, 657, 726, 726, 733, 733, 808, 808, 846, 846]}}, "density_of_states": {"bin_width_cm-1": 50, "percent_of_modes": [5, 12, 11, 11, 4, 8, 9, 7, 7, 7, 0, 0, 4, 3, 6, 1, 7, 0]}, "mean_frequency_cm-1": 335, "mean_frequency_by_element_cm-1": {"Ca": 222, "Mg": 326, "Te": 173, "O": 410}, "debye_temperature_of_the_mean_frequency_K": 643, "widest_gap_cm-1": 109, "branch_groups": [{"branches": 40, "range_cm-1": [0, 390], "kinetic_energy_percent": {"O": 50, "Te": 26, "Ca": 14}}, {"branches": 4, "range_cm-1": [403, 446], "kinetic_energy_percent": {"O": 80}}, {"branches": 4, "range_cm-1": [454, 492], "kinetic_energy_percent": {"O": 48, "Mg": 46}}, {"branches": 4, "range_cm-1": [601, 701], "kinetic_energy_percent": {"O": 90}}, {"branches": 4, "range_cm-1": [711, 782], "kinetic_energy_percent": {"O": 90}}, {"branches": 4, "range_cm-1": [804, 863], "kinetic_energy_percent": {"O": 91}}], "zero_point_energy_meV_per_atom": 62.4, "vibrational_free_energy_meV_per_atom": {"50 K": 62, "100 K": 59, "200 K": 46, "298 K": 25, "600 K": -75, "1000 K": -263}, "vibrational_entropy_J_per_K_mol_atoms": {"50 K": 2.9, "100 K": 7.8, "200 K": 16.7, "298 K": 23.8, "600 K": 38.9, "1000 K": 51.0}, "isochoric_heat_capacity_J_per_K_mol_atoms": {"50 K": 4.8, "100 K": 9.7, "200 K": 16.0, "298 K": 19.4, "600 K": 23.2, "1000 K": 24.3}, "isochoric_specific_heat_at_298_K_J_per_g_K": 0.468, "mean_on_site_force_constant_N_per_m": {"Ca": 142, "Mg": 185, "Te": 511, "O": 213}, "rms_displacement_along_one_axis_at_298_K_Å": {"Ca": 0.103, "Mg": 0.116, "Te": 0.117, "O": 0.136}, "rms_displacement_along_one_axis_at_0_K_Å": {"Ca": 0.05, "Mg": 0.056, "Te": 0.04, "O": 0.067}, "rms_displacement_by_axis_at_298_K_Å": {"Ca": {"a": 0.097, "b": 0.093, "c": 0.111}, "Mg": {"a": 0.133, "b": 0.1, "c": 0.113}, "Te": {"a": 0.1, "b": 0.135, "c": 0.113}, "O": {"a": 0.149, "b": 0.135, "c": 0.13}}}, "ground_state": {"method": "r²SCAN", "program": "dft", "energy_above_hull_meV_per_atom": 95, "magnetic_order": "none"}, "notes_on_the_results": {"notes": ["The zone's boundary is listed only where a wave doubles the cell. The softest mode there has 66% of its kinetic energy on Te and 26% on O. O moves furthest."]}, "run_times": {"this_property": ["r²SCAN single point (20 atoms, 4×4×4 k-mesh): 34 s on 4 vCPUs (Intel Xeon).", "r²SCAN single point, 140 runs: from 11 s (20 atoms, 4×4×4 k-mesh) to 72 s (40 atoms, 32 k-points) on 16 vCPUs, summing to 82 min.", "r²SCAN DFPT permittivity and Born charges with their ground state (20 atoms, 36 k-points, further k-points of its own for the field's response): 16 s on 16 vCPUs (Intel Xeon).", "phonopy, phonon spectrum and thermal properties from given force constants (20 atoms): 5 s on 4 vCPUs (AMD EPYC).", "phonopy, phonon density of states from given force constants (20 atoms): 2 s on 4 vCPUs (AMD EPYC).", "phonopy, phonon dispersion from given force constants (20 atoms): 1 s on 4 vCPUs (AMD EPYC).", "Together these used 22 vCPU-hours."]}}